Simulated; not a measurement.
{"material": "amorphous Ge₅₀Si₁₁Se₃₉", "nominal_atomic_percent": {"Ge": 50.0, "Se": 39.0, "Si": 11.0}, "how_its_cells_were_made": "A learned potential (a NEP) cooled 6 melts of about 100 atoms (starting temperature 1200 K) at 0.7 K/ps, under 0.3 GPa, and another, PET-MAD, annealed them. VASP, in r²SCAN+rVV10 without spin, then relaxed each glass's atoms and volume at 0 K. The melts were cooled under a load, which was chosen to bring six trial glasses near their measured densities. So fast a quench leaves more disorder than a real glass has, and the composition may really crystallise or unmix.", "cell": "Number 5 of 6. One cell's values scatter about the glass's.", "atoms_in_the_cell": {"Ge": 50, "Se": 39, "Si": 11}, "structure": {"method": "A learned potential's quench, last relaxed in r²SCAN+rVV10 by our DFT code.", "cubic_cell_side_angstrom": 13.725, "positions_angstrom": {"Ge": [[12.18, 4.73, 12.12], [5.43, 7.9, 7.91], [13.23, 2.76, 11.02], [8.84, 13.59, 6.01], [3.49, 8.26, 1.99], [13.67, 6.59, 11.45], [11.8, 3.0, 5.95], [10.57, 0.75, 13.6], [0.22, 9.13, 11.06], [2.79, 11.41, 8.96], [1.29, 3.09, 3.93], [8.93, 5.93, 10.33], [0.86, 5.71, 6.78], [4.43, 12.6, 12.21], [12.14, 12.31, 10.99], [3.28, 1.67, 10.01], [12.56, 13.34, 4.42], [11.98, 10.63, 5.25], [4.03, 1.23, 12.26], [5.19, 0.61, 8.75], [12.65, 1.68, 0.86], [0.7, 13.12, 11.59], [12.64, 4.11, 0.73], [6.75, 7.04, 10.09], [6.33, 6.63, 2.81], [8.1, 8.2, 3.79], [10.55, 11.99, 12.94], [0.57, 7.4, 13.69], [2.35, 3.9, 7.43], [2.76, 9.65, 11.04], [3.12, 2.39, 5.6], [11.23, 3.79, 8.22], [0.28, 5.86, 1.85], [0.52, 1.47, 12.81], [9.78, 2.24, 11.78], [2.78, 7.32, 6.16], [6.44, 2.48, 3.51], [10.17, 2.79, 4.12], [5.03, 12.07, 9.81], [10.57, 7.91, 3.25], [0.23, 1.12, 2.88], [12.13, 6.0, 3.48], [3.88, 6.27, 3.78], [13.37, 4.58, 5.07], [1.42, 3.26, 9.6], [9.72, 4.63, 12.28], [6.82, 10.31, 2.94], [9.63, 9.71, 10.87], [6.39, 10.05, 9.24], [10.76, 4.34, 2.29]], "Se": [[4.44, 10.32, 5.64], [10.53, 7.64, 10.06], [3.46, 3.94, 0.75], [12.87, 5.64, 8.55], [12.98, 9.39, 13.25], [13.05, 1.04, 6.37], [9.05, 4.75, 8.26], [4.92, 3.89, 5.01], [6.34, 0.1, 4.9], [10.19, 0.39, 3.83], [2.41, 0.39, 2.0], [11.2, 8.5, 6.54], [2.69, 10.53, 2.27], [5.38, 12.37, 0.71], [8.12, 3.5, 5.01], [5.85, 8.54, 1.32], [8.43, 1.03, 1.08], [6.13, 2.32, 12.5], [1.55, 12.32, 5.29], [3.0, 7.77, 9.13], [2.23, 11.67, 12.76], [5.34, 5.92, 11.68], [8.65, 10.96, 1.3], [1.63, 13.6, 9.39], [9.28, 11.2, 5.1], [8.68, 10.81, 8.59], [8.11, 12.66, 11.82], [4.5, 4.54, 8.4], [7.38, 1.5, 9.01], [11.87, 9.87, 2.9], [12.51, 10.38, 9.57], [1.04, 8.66, 5.05], [7.7, 7.94, 6.21], [7.09, 9.1, 11.4], [6.95, 4.91, 1.22], [11.32, 13.58, 9.11], [2.87, 7.86, 13.39], [1.97, 4.97, 11.28], [9.91, 7.53, 0.84]], "Si": [[9.24, 9.54, 6.71], [3.37, 12.1, 6.68], [2.42, 10.36, 4.49], [11.31, 1.99, 9.93], [9.17, 5.37, 0.84], [2.56, 1.89, 0.28], [4.59, 0.43, 6.39], [2.33, 4.79, 2.57], [3.75, 5.87, 10.1], [7.6, 12.73, 0.4], [7.69, 1.24, 11.24]]}}, "density": {"method": "The volume that VASP's r²SCAN+rVV10 gave after the learned potential's quench.", "known_error": "It was about 4% under the measured density in 32 chalcogenide glasses and films.", "g_per_cm3": 4.51}, "thermal_conductivity": {"method": "Calculated by the harmonic theory of Allen and Feldman, in r²SCAN+rVV10 without spin, by our plane-wave PAW DFT code. That relaxed the cell's atoms again at its volume, to 0.003 eV/Å, and found its force constants by perturbation theory, at 300 eV and Γ. They were interpolated to 4×4×4 wavevectors, with the long-ranged forces of the Born charges. A mode's diffusivity sums its couplings to the others by the heat flux, and we gave that sum's delta function a Gaussian's standard deviation of 0.49 meV, which is four spacings of the lower half of the modes. The modes have Bose–Einstein statistics, and the structure is frozen at every temperature. Anharmonicity, the long free paths of sound waves, any electrons' heat and a film's interfaces are left out.", "known_error": "It usually reads low, and it failed its check on changes. For about 35 chalcogenide glasses and films at room temperature, it gave a median of about 0.75 of the measured value, and 0.6 to 1.15 for eight in ten. Most bulk selenides read about 0.7, as did Ge₂Sb₂Te₅, the best-measured film, while one laboratory's films and two Te-rich glasses mostly read high. It followed the changes among bulk Ge–Ga–Se glasses, but among like tellurides it did worse than assuming none. Other temperatures are unchecked, and many such glasses soften or crystallise below 600 K.", "at_300_k_w_per_m_k": 0.221, "along_x_y_and_z_at_300_k_w_per_m_k": [0.235, 0.213, 0.214], "by_temperature_w_per_m_k": {"100 K": 0.19, "150 K": 0.207, "200 K": 0.215, "250 K": 0.219, "300 K": 0.221, "400 K": 0.223, "500 K": 0.224, "600 K": 0.225}}, "dielectric_response": {"method": "Perturbation theory in r²SCAN+rVV10 by our DFT code, on one shifted k-point, with the ions' part from the harmonic modes at Γ. One soft mode can dominate that part in a cell.", "known_error": "These weren't checked against measurements, and defect levels in a quenched cell's gap can inflate them. In 99 chalcogenide cells the electronic constant was a median 6% above that of a method in VASP, and the static one 9%. In this cell, the program warned that the k-points may be too few for this response.", "electronic_dielectric_constant": 12.0, "static_dielectric_constant": 19.1, "mean_born_charges_e": {"Ge": 1.1, "Se": -1.92, "Si": 1.83}}, "run_times": ["r²SCAN+rVV10 relaxation, perturbation theory with a field and Allen–Feldman sums in our DFT code (100 atoms): 1,033 s on 16 vCPUs (AMD EPYC)."]}